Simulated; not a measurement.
{"formula": "Sc3Te3Se", "space_group": "I4_132", "property": "orbital make-up of the electronic states", "method": {"name": "r²SCAN+rVV10, with Löwdin's projections of the states", "program": "our DFT code", "known_error": "In our tests on 61 crystals, our DFT code and VASP agreed within 0.05 eV on a centre and 1 point on a share nine times in ten, but another choice of orbitals often changes a share by 10 to 60% of itself, and typically moves a centre by 0.1 eV, or by 0.3 for an early metal's d and 0.7 for a metal's p."}, "notes": ["Our DFT code projects the states on free atoms' orbitals, made orthogonal by Löwdin's method, and our own script averages over energy, so counts and shares are approximate.", "A shell's centre is the mean energy of the middle 80% of its filled states, over all its element's atoms, and its marks are the means around their 10% and 90% points. Its count includes its share of the bonds, so a formally empty shell has one too.", "Energies are from the Fermi level, and states are counted down to −17 eV. A shell may have gaps between its marks, so its centre is a mean and needn't be a level. Weight in a distant band can pull a mark far out, and the centre too.", "Densities of states are of both spins, and are converged to about 5%, except beside narrow peaks and in dips. Those at the Fermi level are averaged over about 0.1 eV, so beside a steep edge they take in its tail.", "The rest of the states lies in shells that aren't named, such as most elements' outer s, or in no orbital, as between the atoms. Most metals' empty p shells aren't projected on, so their neighbours' counts and shares take in part of that weight.", "The d shell of Sc is wide enough to take in part of the neighbours' states, so its weight in the filled states and at the Fermi level can be too high.", "These states are calculated without spin–orbit coupling, which would split Se 4p and Te 5p."], "structure": {"cell": {"a": 11.378}, "sites": [["Sc", "24g", 0.125, 0.1214, 0.3714], ["Te", "24h", 0.125, 0.3781, 0.8719], ["Se", "8a", 0.125, 0.125, 0.125]], "relaxed_in": "r²SCAN+rVV10", "starting_structure": "a calculated one from the Alexandria database"}, "values": {"filled_shells": {"Sc 3d": {"electrons_per_atom": 1.8, "centre_eV": -3.15, "lower_mark_eV": null, "upper_mark_eV": -0.4}, "Te 5s": {"electrons_per_atom": 1.8, "centre_eV": -11.68, "lower_mark_eV": -12.2, "upper_mark_eV": -10.2}, "Te 5p": {"electrons_per_atom": 4.6, "centre_eV": -3.23, "lower_mark_eV": -5.0, "upper_mark_eV": -1.8}, "Se 4p": {"electrons_per_atom": 4.8, "centre_eV": -5.01, "lower_mark_eV": -5.9, "upper_mark_eV": -3.4}}, "states_at_the_fermi_level_per_eV_per_atom": 0.47, "mean_states_per_eV_per_atom_in_ranges_from_the_fermi_level": {"−1.5 to 0 eV": 0.18, "−0.3 to 0 eV": 0.33, "0 to 0.3 eV": 0.41, "0 to 1.5 eV": 1.08}, "shares_at_the_fermi_level_percent": {"Sc 3d": 82, "Te 5p": 11, "Se 4p": 1, "the rest": 5}, "states_at_the_fermi_level_per_eV_per_atom_of_its_element": {"Sc 3d": 0.9, "Te 5s": 0.001, "Te 5p": 0.13, "Se 4p": 0.033}}, "ground_state": {"method": "r²SCAN+rVV10", "program": "our DFT code", "energy_above_hull_meV_per_atom": 37, "magnetic_order": "none"}, "notes_on_the_results": {"notes": ["Part of Sc 3d lies far down, among the s bands, which pull its lower mark down to −7.9 eV, so that isn't given as a value.", "Within 1.5 eV of the Fermi level the density of states, per eV and atom and averaged over about 0.1 eV, is highest (2.35) at +1.40 eV. Within 1.5 eV of the Fermi level it is lowest (0.007) at −0.85 eV."]}, "run_times": {"this_property": ["Our DFT code, r²SCAN+rVV10 single point with density of states (28 atoms, 5×5×5 k-mesh, 8×8×8 k-mesh for the density of states): 2.1 min on 16 vCPUs (AMD EPYC)."]}}